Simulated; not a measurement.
{"formula": "YRuRh2B", "space_group": "P4/mmm", "property": "plasma frequency and Fermi velocity", "method": {"name": "r²SCAN", "program": "The DFT code and BoltzTraP2 26.3.1", "known_error": "In our tests on 28 metals, its plasma frequencies missed the measured ones by 13% in the median and were mostly too high, most of all in the magnets Fe and FeSn, at 1.7 and 2.6 times the measured."}, "notes": ["BoltzTraP2 interpolated the bands from 252 irreducible k-points. The sums over the Fermi surface are at 300 K, without spin–orbit coupling. The plasma frequency is Drude's, unscreened. All electrons are taken to have one mean free path λ, which isn't calculated. Correlations that make electrons heavier are left out."], "structure": {"cell": {"a": 4.159, "c": 4.205}, "sites": [["Y", "1a", 0, 0, 0], ["Ru", "1c", 0.5, 0.5, 0], ["Rh", "2e", 0, 0.5, 0.5], ["B", "1d", 0.5, 0.5, 0.5]], "relaxed_in": "r²SCAN", "starting_structure": "a calculated one from the Alexandria database"}, "values": {"plasma_frequency_eV": 4.24, "rms_fermi_velocity_1e5_m_per_s": 4.37, "resistivity_times_mean_free_path_1e-16_ohm_m2": 12.7, "lowest_plasma_frequency_eV": 3.91, "highest_plasma_frequency_eV": 4.84, "resistivity_times_mean_free_path_along_best_axis_1e-16_ohm_m2": 10.0, "resistivity_times_mean_free_path_along_worst_axis_1e-16_ohm_m2": 14.7}, "ground_state": {"method": "r²SCAN", "program": "dft", "energy_above_hull_meV_per_atom": 46, "magnetic_order": "none"}, "notes_on_the_results": {"notes": ["The plasma frequency is 3.91 eV in the ab plane and 4.84 along c, with a root mean square of 4.24. On their own k-mesh, these sums have 0.52 states per eV and atom at the Fermi level.", "The resistivity times λ is 14.7 × 10⁻¹⁶ Ω m² in the ab plane and 10.0 along c, with a harmonic mean of 12.7."]}, "run_times": {"this_property": ["r²SCAN single point with band energies, 3 runs (5 atoms, 588 k-points): from 12 s (bands at 105 k-points) to 18 s (bands at 320 k-points) on 4 vCPUs (Intel Xeon), summing to 44 s.", "BoltzTraP2, band interpolation and Boltzmann transport, 2 runs (5 atoms, 4 bands): 4 s (105 irreducible k-points) and 5 s (252 irreducible k-points) on 4 vCPUs (AMD EPYC).", "Together these used 3.5 vCPU-minutes."]}}